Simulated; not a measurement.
{"material": "rutile TiO₂ with 1 Al for Ti and 1 F for O in 8 formula units, in the lowest arrangement found, as a (110) film at 0% biaxial strain", "wanted": "its permittivity, soft modes and gap, as a capacitor's dielectric", "series": ["rutile TiO₂ with 1 Al for Ti in 8 formula units, made neutral, in the lowest arrangement found, as a (110) film at 0% biaxial strain: what makes it neutral changes", "rutile TiO₂ with 1 Al for Ti and 1 F for O in 8 formula units, in the lowest arrangement found, as a (110) film under biaxial strain: the strain changes", "rutile TiO₂ with 1 Al for Ti and 1 F for O in 8 formula units, in the lowest arrangement found, as a (hkl) film at 0% biaxial strain: the film's plane changes"], "method": "Plane-wave PAW DFT in VASP 6.6.1 (a patched build, r10), at 0 K and without spin, in a neutral periodic cell, Ti₇AlO₁₅F. It has a cutoff of 600 eV, mostly the GW potentials, a correction for Pulay stress, and 16 k-points, moved a quarter of a step off Γ. The learned potential PET-MAD relaxed all 5 distinct arrangements of the added and missing atoms, and the film keeps the stress-free cell's. It then searched for distortions from 33 shaken starts, and PBEsol relaxed its lowest minimum. The arrangements had two searches, of which the second and longer favoured symmetric ones, and replaced the first only if PBEsol put it 3 meV per formula unit lower. Each functional relaxed the atoms and the lattice itself, and went on downhill wherever a vibration at Γ was unstable, alone or with a strain, whose stiffness was taken from the learned potential. So only distortions with this cell's period were tried. The film is a bulk cell with no surfaces, which can stretch and shear out of its plane. Its strain is counted from the stress-free cell's lattice in the same functional, with the shear that its dopants' order gives it, and is positive in tension. Force constants are by central differences: along all 69 directions in PBEsol, and along the soft and polar ones (11 in r²SCAN+rVV10 and 12 in the LDA) in the others, with PBEsol's between the rest. Optical permittivities and Born charges are by perturbation theory, which VASP doesn't have for meta-GGAs. So each permittivity that is labelled r²SCAN+rVV10 has that functional's structure and forces, but PBEsol's optical part and Born charges on that structure. For fields of 1 MV/cm, the atoms are relaxed at fixed strain under the field's forces on their zero-field Born charges, with the symmetry that the field leaves. Gaps are on a finer mesh through Γ. A hybrid's is for the r²SCAN+rVV10 structure, as PBEsol's gap there plus the hybrid's change from it on a coarse mesh. The dielectric-dependent hybrid is PBE0 with its share of exact exchange set to 1 over PBEsol's mean optical permittivity there.", "definitions": "Permittivities are relative and at fixed strain, for one domain with classical ions at 0 K, and have no part from moving walls, hopping defects or carriers. a, b and c are the conventional axes of the ideal rutile structure, as this cell deforms them. Where it shears them, values along a, b and c are along the three perpendicular directions that lie nearest to them. A mean is a third of the trace. A numerical range is for every force constant being 0.1 eV/Å² stiffer or softer, and a permittivity is given as over a value where a direction that carries a dipole is too flat to resolve. The permittivity between two fields is the change in electric displacement over the change in field, each applied to the relaxed cell. An axis's soft mode is the lowest transverse vibration that gives at least a tenth of the ions' permittivity along it, or else the one that gives most. Where several give about a tenth, a slight change in the forces can change which that is. Even with no strain, a film's plane can split equal vibrations, and so their share. A negative frequency is an imaginary one. A polar distortion is one that allows a polarisation which the ions on their ideal sites wouldn't, and may be only a dopant's off-centring. Shifts are from the nearest ideal sites, less the anions' mean shift. Their polarisation has no part from the electrons, and includes that of the atoms that move around a dopant or vacancy, which isn't ferroelectricity. Space groups hold within 0.012 Å, and coordinations are Hoppe's effective ones. A cell's framework is the bonds of the cations on Ti's sites, up to 1.3 times each one's mean length. The cell counts as its phase while it keeps most of the ideal framework's bonds, gains few others, and keeps roughly its shape, so it may be tilted, distorted, or rebuilt around a dopant.", "known_errors": ["Against measurements, where the first method is judged by marks that were set beforehand. In these checks alone, a cell with any polar distortion counts as having a 1/ε of 0, since none of the measured crystals is ferroelectric.", "1/ε of rutile, anatase, SnO₂ and GeO₂ at room temperature, in r²SCAN+rVV10, PBEsol and the LDA: 7 values are off by a mean 27%, 31% and 21%, or with signs −23%, −31% and −19% (mark 20%). That misses.", "1/ε of rutile, titanates and BaZrO₃ under 50 K, in r²SCAN+rVV10, PBEsol and the LDA: 6 values are off by a mean 32%, 49% and 31%, or with signs −27%, −49% and −2.7% (mark 20%). That misses.", "1/ε between undoped oxides or their axes, in r²SCAN+rVV10, PBEsol and the LDA: 20 changes are off by 23%, 24% and 26% of their mean size (mark 50%); the sign is right in 20, 20 and 20 of 20 (mark 80%). That passes. Scored again afterwards, with each polar cell's own permittivity: 20 changes are off by 24%, 26% and 26% of their mean size; the sign is right in 20, 19 and 20 of 20.", "1/ε with doping or alloying, in rutile, perovskites and MgO, where Al in rutile has only a sign, in r²SCAN+rVV10, PBEsol and the LDA: 7 changes are off by 132%, 122% and 136% of their mean size (mark 50%); the sign is right in 8, 5 and 7 of 10 (mark 80%). That misses. Scored again afterwards, with each polar cell's own permittivity: 7 changes are off by 62%, 72% and 63% of their mean size; the sign is right in 8, 6 and 7 of 10.", "Anatase's soft mode under strain, with no measurement on strained rutile, in r²SCAN+rVV10, PBEsol and the LDA: 3 changes are off by 113%, 121% and 62% of their mean size (mark 50%); the sign is right in 3, 3 and 3 of 3 (mark 100%). That misses.", "SrTiO₃'s permittivity between ±1 MV/cm at room temperature, from a fit that is probably extrapolated, and which of two directions in rutile a field lowers more, in r²SCAN+rVV10, PBEsol and the LDA: 1 value is off by 39%, 54% and 17%, or with signs 39%, 54% and 17% (mark 30%); the sign is right in 1, 1 and 1 of 1 (mark 100%). That misses.", "Undoped oxides' soft modes at room temperature, in r²SCAN+rVV10, PBEsol and the LDA: 11 values are off by a mean 17%, 27% and 15%, or with signs −14%, −27% and −9% (mark 15%). That misses.", "Lattice constants from rutile to RuO₂, IrO₂ and SnO₂, in r²SCAN+rVV10, PBEsol and the LDA: 6 changes are off by 10%, 17% and 16% of their mean size (mark 20%); the sign is right in 6, 6 and 6 of 6 (mark 100%). That passes.", "Undoped oxides' lattice constants at room temperature, in r²SCAN+rVV10, PBEsol and the LDA: 12 values are off by a mean 0.2%, 0.3% and 1.2%, or with signs −0.2%, −0.3% and −1.2% (mark 0.5%). That passes.", "Undoped oxides' optical permittivity, which for the first method is PBEsol's on its structure, in r²SCAN+rVV10, PBEsol and the LDA: 7 values are off by a mean 15%, 16% and 15%, or with signs 15%, 16% and 15% (mark 10%). That misses.", "Undoped oxides' gaps, mostly optical ones, in HSE06, the dielectric-dependent hybrid, r²SCAN+rVV10, PBEsol and the LDA: 18 values are off by a mean 8%, 6%, 29%, 42% and 40%, or with signs −2.6%, 3.0%, −29%, −42% and −40% (mark 10%); 11 changes are off by 38%, 20%, 38%, 48% and 43% of their mean size (mark 50%); the sign is right in 10, 11, 10, 9 and 10 of 11 (mark 80%). That passes.", "Undoped rutile TiO₂ is much too soft here. Its permittivity in r²SCAN+rVV10 is about 270 along a and 440 along c, against a measured 90 and 167 at room temperature, and 115 and 251 at 4 K (Samara and Peercy). So it probably turns polar too readily with strain or dopants. In PBEsol even the stress-free crystal distorts, by its vibration at (½, ½, ¼), which the real one doesn't.", "A ferroelectric cell's permittivity is that of one frozen domain. So a dopant or strain that makes it more polar can lower it here, and yet raise it at room temperature, by bringing the Curie point nearer. No such permittivity has a check against measurements.", "A finer k-mesh moved a soft mode's force constant by up to 0.1 eV/Å² in rutile, anatase and SrTiO₃, which is about 3% of a permittivity of 100, and 30% of one of 1,000. Equivalent axes can differ by as much. Four cases were repeated whole on finer meshes, which moved their gaps by under 1%.", "In the first 63 repeats in Quantum ESPRESSO, with other potentials, PBEsol's 1/ε differed by a median 3%. Soft crystals differed more: KTaO₃'s permittivity was about 330 here and 2,500 there, and BaO's 109 and 75.", "A doped cell is one arrangement, and not an average over them. So the arrangement, and the cell's shape, can decide the sign of a change, and of a trend with the share.", "The learned potential slightly favours polar forms. Of the first 135 cells that were searched again from another seed, two ended lower, by 1 and 4 meV per formula unit. "], "doubts": ["Some of these results are doubtful; see the notes after them."], "static_permittivity_normal_to_the_film": {"r²SCAN+rVV10": 83.2, "PBEsol": 86.7, "LDA": 102}, "static_permittivity_along_a_b_c": {"r²SCAN+rVV10": [77.2, 77.2, 117], "PBEsol": [84.0, 84.0, 169], "LDA": [85.6, 85.6, 114]}, "mean_static_permittivity": {"r²SCAN+rVV10": 90.5, "PBEsol": 112, "LDA": 95.1}, "principal_static_permittivities": {"r²SCAN+rVV10": [71.1, 79.5, 121], "PBEsol": [81.4, 83.5, 172], "LDA": [69.2, 94.5, 122]}, "optical_permittivity_along_a_b_c": {"PBEsol on the r²SCAN+rVV10 structure": [6.31, 6.31, 7.38], "PBEsol": [6.25, 6.25, 7.35], "LDA": [6.39, 6.39, 7.45]}, "normal to the film": {"static_permittivity's_numerical_range": {"r²SCAN+rVV10": [80.1, 86.8], "PBEsol": [83.1, 90.7], "LDA": [95.9, 109]}, "permittivity_between_fields_of_±1_MV_per_cm": {"r²SCAN+rVV10": 130, "PBEsol": 148, "LDA": 112}, "polarisation_gained_in_each_field_uC_per_cm2": {"r²SCAN+rVV10": [16.52, 6.25], "PBEsol": [19.51, 6.47], "LDA": [12.72, 6.94]}, "energy_stored_in_each_field_J_per_cm3": {"r²SCAN+rVV10": [9.46, 2.97], "PBEsol": [9.58, 3.06], "LDA": [6.29, 3.21]}}, "soft_mode_along_a_b_c_per_cm": {"r²SCAN+rVV10": [99, 99, 119], "PBEsol": [91, 91, 91], "LDA": [67, 67, 122]}, "its_share_of_the_ions'_permittivity": {"r²SCAN+rVV10": [0.14, 0.14, 0.64], "PBEsol": [0.12, 0.12, 0.12], "LDA": [0.19, 0.19, 0.62]}, "the_cell's_lowest_and_highest_optical_vibration_per_cm": {"PBEsol": [63, 810]}, "gap_eV": {"r²SCAN+rVV10": 2.43, "PBEsol": 2.07, "LDA": 2.04, "HSE06": 3.65, "dielectric-dependent hybrid": 3.45}, "dielectric-dependent_hybrid's_share_of_exact_exchange": 0.15, "space_group": {"r²SCAN+rVV10": "Cm, whose arrangement is itself polar", "PBEsol": "Cm, whose arrangement is itself polar", "LDA": "Cm, whose arrangement is itself polar"}, "a_b_c_A": {"r²SCAN+rVV10": [4.571, 4.571, 2.943], "PBEsol": [4.583, 4.583, 2.935], "LDA": [4.537, 4.537, 2.914]}, "angles_deg": {"r²SCAN+rVV10": [89.9, 89.9, 89.1], "PBEsol": [89.9, 89.9, 89.0], "LDA": [89.9, 89.9, 89.2]}, "volume_per_formula_unit_A3": {"r²SCAN+rVV10": 30.74, "PBEsol": 30.81, "LDA": 30.0}, "mean_polar_shift_of_Ti_along_a_b_c_A": {"r²SCAN+rVV10": [-0.013, -0.013, -0.052], "PBEsol": [-0.015, -0.015, -0.057], "LDA": [-0.007, -0.007, -0.052]}, "polarisation_of_the_ions'_shifts_by_formal_charges_uC_per_cm2": {"r²SCAN+rVV10": 9.2, "PBEsol": 10.3, "LDA": 9.0}, "as_a_film": {"normal_along_a_b_c": [0.71, 0.71, 0.0], "mean_stress_in_the_plane_GPa": {"r²SCAN+rVV10": 0.0, "PBEsol": 0.0, "LDA": 0.0}, "energy_over_the_stress-free_cell_meV_per_formula_unit": {"r²SCAN+rVV10": 0.0, "PBEsol": 0.0, "LDA": 0.0}}, "what_explains_them_in_r²SCAN+rVV10": {"by_element": {"Al": {"mean_bond_A": 1.902, "shortest_bond_A": 1.882, "coordination": 6.0, "largest_shift_A": 0.03, "mean_PBEsol_born_charge_along_a_b_c_e": [3.59, 3.59, 3.85]}, "Ti": {"mean_bond_A": 1.94, "shortest_bond_A": 1.793, "coordination": 5.7, "largest_shift_A": 0.22, "mean_PBEsol_born_charge_along_a_b_c_e": [5.77, 5.77, 6.9]}, "O": {"largest_shift_A": 0.08, "mean_PBEsol_born_charge_along_a_b_c_e": [-2.83, -2.83, -3.37]}, "F": {"largest_shift_A": 0.09, "mean_PBEsol_born_charge_along_a_b_c_e": [-1.57, -1.57, -1.69]}}, "framework's_bonds": {"ideal": 48, "lost": 0, "new": 0}, "valence_edge": {"over_the_mean_potential_at_the_oxygen_cores_eV": 122.7, "elements'_shares": {"O": 0.96}}, "conduction_edge": {"over_the_mean_potential_at_the_oxygen_cores_eV": 125.14, "elements'_shares": {"Ti": 0.93, "O": 0.06}}}, "changes": {"from": "rutile TiO₂ with 1 Al for Ti and 1 F for O in 8 formula units, in the lowest arrangement found, stress-free", "1000 over the mean static permittivity": {"r²SCAN+rVV10": 0.1, "PBEsol": 0.0, "LDA": 0.0, "methods_agree_on_the_sign": "too close to tell"}, "the gap, in eV": {"r²SCAN+rVV10": 0.0, "PBEsol": 0.0, "LDA": 0.0, "HSE06": 0.0, "dielectric-dependent hybrid": 0.0, "methods_agree_on_the_sign": "too close to tell"}}, "r²SCAN+rVV10_structure": {"cell_A": [[4.605, 4.605, 0.004], [4.536, -4.536, 0.0], [-4.573, -0.037, -5.888]], "fractional_positions": {"Al": "0.3706 0.8718 0.7436", "Ti": "0.1200 0.6337 0.2675; 0.8900 0.3848 0.7696; 0.2395 0.2508 0.5017; 0.6215 0.1357 0.2715; 0.0334 0.9984 0.9969; 0.7348 0.7486 0.4971; 0.4952 0.4955 0.9910", "O": "0.3755 0.1744 0.7478; 0.3755 0.5734 0.7478; 0.0571 0.7525 0.5050; 0.4463 0.7525 0.5051; 0.1216 0.3168 0.2447; 0.1216 0.9280 0.2447; 0.1980 0.5003 0.0006; 0.8754 0.0708 0.7501; 0.8754 0.6793 0.7501; 0.5520 0.2493 0.4987; 0.9432 0.2492 0.4983; 0.6256 0.4260 0.2472; 0.3113 0.9954 0.9909; 0.6256 0.8213 0.2472; 0.8054 0.5004 0.0008", "F": "0.6855 0.9910 0.9821"}}, "notes_on_the_results": {"doubts": ["In r²SCAN+rVV10 and PBEsol a field of 1 MV/cm polarises it over 50% more than its static permittivity would, so it's probably driven into or near another form, and may not come back.", "In r²SCAN+rVV10, PBEsol and the LDA the cell is polar, so its permittivity may be a frozen ferroelectric's, and far from that at room temperature."]}, "run_times": ["a search with the learned potential PET-MAD, 2 runs (24 atoms): 87 to 152 s each on 16 vCPUs (AMD EPYC).", "a search with the learned potential PET-MAD (24 atoms): 161 s on 32 vCPUs (AMD EPYC).", "PBEsol relaxation in VASP, 7 runs (24 atoms): 234 to 398 s each on 16 vCPUs (AMD EPYC).", "PBEsol forces on displaced atoms in VASP, 16 runs (24 atoms): 464 to 1,081 s each on 16 vCPUs (AMD EPYC, Intel Xeon).", "r²SCAN+rVV10 relaxation in VASP, 2 runs (24 atoms): 928 to 1,019 s each on 16 vCPUs (AMD EPYC, Intel Xeon).", "PBEsol permittivity and Born charges by perturbation theory in VASP, 3 runs (24 atoms): 864 to 1,591 s each on 16 vCPUs (AMD EPYC, Intel Xeon).", "r²SCAN+rVV10 forces on displaced atoms in VASP, 8 runs (24 atoms): 593 to 1,068 s each on 16 vCPUs (AMD EPYC, Intel Xeon).", "r²SCAN+rVV10 relaxation under constant forces in VASP, 4 runs (24 atoms): 1,334 to 1,573 s each on 16 vCPUs (AMD EPYC, Intel Xeon).", "r²SCAN+rVV10 levels on a fine mesh in VASP (24 atoms): 595 s on 16 vCPUs (AMD EPYC).", "PBEsol relaxation under constant forces in VASP, 2 runs (24 atoms): 380 to 1,004 s each on 16 vCPUs (AMD EPYC).", "PBEsol levels on a fine mesh in VASP, 3 runs (24 atoms): 216 to 297 s each on 16 vCPUs (AMD EPYC).", "LDA relaxation in VASP, 2 runs (24 atoms): 370 to 398 s each on 16 vCPUs (AMD EPYC).", "LDA forces on displaced atoms in VASP, 6 runs (24 atoms): 127 to 544 s each on 16 vCPUs (AMD EPYC, Intel Xeon).", "LDA permittivity and Born charges by perturbation theory in VASP (24 atoms): 817 s on 16 vCPUs (AMD EPYC).", "LDA relaxation under constant forces in VASP, 2 runs (24 atoms): 370 to 472 s each on 16 vCPUs (AMD EPYC).", "LDA levels on a fine mesh in VASP (24 atoms): 234 s on 16 vCPUs (AMD EPYC).", "HSE06 single point in VASP, 2 runs (24 atoms): 399 to 737 s each on 32 vCPUs (AMD EPYC, Intel Xeon).", "dielectric-dependent hybrid single point in VASP (24 atoms): 621 s on 32 vCPUs (AMD EPYC)."]}